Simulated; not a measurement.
{"formula": "BaMgO2", "space_group": "P3_121", "property": "Seebeck coefficient against doping and temperature", "of": {"carriers": "electrons"}, "method": {"name": "Boltzmann equation at a constant relaxation time, on r²SCAN's bands with spin–orbit coupling", "program": "The DFT code and BoltzTraP2 26.3.1", "known_error": "In our only tests with gaps over 1 eV in r²SCAN, on three oxides and TiCoSb, whose gaps reach 2.2 eV, it fell short of all 14 measured coefficients, typically by a third."}, "notes": ["BoltzTraP2 interpolated the bands from 46 k-points that symmetry leaves distinct, and misses further points near the edges by about 3 meV.", "Each mass is that of one parabolic band with as many electrons and the same conductivity or Seebeck coefficient.", "The values without an axis are for grains of all orientations side by side.", "While one sign of carrier conducts, the coefficient depends on how the relaxation time changes with energy, and not on its length. The second set of values has scattering in proportion to the density of states, which in doped crystals missed measurements by more, nearly always falling short, and sometimes had the wrong sign.", "The highest power factor is sought among the dopings of 10¹⁷ to 10²¹ per cm³ that give the coefficient the carriers' own sign, and leave the Fermi level within 0.5 eV of the gap.", "Doping only moves the Fermi level in the static crystal's bands, which is crude at 10²¹ per cm³. Phonon drag and polarons are left out, and whether the crystal can be so doped or so heated isn't calculated.", "The remaining notes are on the crystal's structure and ground state.", "The gap in r²SCAN is typically 20 to 30% too narrow, by our tests."], "caution": "Some of these results are doubtful; see the notes after them.", "structure": {"cell": {"a": 5.901, "c": 6.753}, "sites": [["Ba", "3a", 0.3453, 0, "1/3"], ["Mg", "3b", 0.4248, 0, "5/6"], ["O", "6c", 0.1308, 0.702, 0.9599]], "relaxed_in": "r²SCAN", "starting_structure": "a calculated one from the Materials Project"}, "values": {"net_doping_per_cm3": [1e+18, 1e+19, 1e+20, 1e+21], "seebeck_coefficient_microvolt_per_K": {"300 K": [-394, -204, -64, null], "600 K": [-485, -290, -118, null], "900 K": [-539, -342, -160, null]}, "seebeck_coefficient_with_scattering_by_density_of_states_microvolt_per_K": {"300 K": [-343, -160, -38, null], "600 K": [-433, -240, -77, null], "900 K": [-484, -288, -110, null]}, "seebeck_coefficient_by_axis_microvolt_per_K": {"a": {"300 K": [-394, -204, -65, null], "600 K": [-486, -291, -120, null], "900 K": [-541, -345, -163, null]}, "c": {"300 K": [-393, -203, -63, null], "600 K": [-483, -287, -115, null], "900 K": [-534, -338, -154, null]}}, "conductivity_over_relaxation_time_1e18_per_ohm_m_s": {"300 K": [0.059, 0.59, 5.5, null], "600 K": [0.057, 0.56, 5.3, null], "900 K": [0.054, 0.53, 5.1, null]}, "conductivity_over_relaxation_time_by_axis_1e18_per_ohm_m_s": {"a": {"300 K": [0.058, 0.57, 5.4, null], "600 K": [0.055, 0.55, 5.2, null], "900 K": [0.053, 0.53, 5.0, null]}, "c": {"300 K": [0.063, 0.62, 5.7, null], "600 K": [0.059, 0.59, 5.5, null], "900 K": [0.055, 0.55, 5.1, null]}}, "fermi_level_above_the_conduction_band_bottom_eV": {"300 K": [-0.05, 0.02, 0.16, null], "600 K": [-0.16, -0.04, 0.14, null], "900 K": [-0.29, -0.11, 0.12, null]}, "conductivity_mass_in_electron_masses": {"300 K": [0.47, 0.48, 0.52, null], "600 K": [0.5, 0.5, 0.53, null], "900 K": [0.53, 0.53, 0.56, null]}, "seebeck_mass_in_electron_masses": {"300 K": [0.46, 0.46, 0.47, null], "600 K": [0.47, 0.47, 0.48, null], "900 K": [0.47, 0.47, 0.48, null]}, "highest_power_factor_over_relaxation_time_1e10_W_per_m_K2_s": {"300 K": 2.8, "600 K": 7.5, "900 K": 13}, "doping_at_that_power_factor_per_cm3": {"300 K": 3e+19, "600 K": 8e+19, "900 K": 1e+20}, "seebeck_coefficient_at_that_power_factor_microvolt_per_K": {"300 K": -130, "600 K": -135, "900 K": -142}, "gap_of_these_bands_eV": 3.78}, "ground_state": {"method": "r²SCAN", "program": "dft", "energy_above_hull_meV_per_atom": 55, "magnetic_order": "none"}, "notes_on_the_results": {"notes": ["The bands have a gap of 3.78 eV, against a gap of 3.79 eV without spin–orbit coupling.", "Within 0.3 eV of their bottom, the conduction bands have minima at Γ (one valley).", "A null Seebeck coefficient at one doping is where the Fermi level would lie over 0.5 eV beyond the gap, which wasn't calculated."]}, "run_times": {"this_property": ["r²SCAN+SOC single point with band energies, 3 runs (12 atoms, 4×4×4 k-mesh): from 5 s (bands at 3 k-points) to 31 s (bands at 48 k-points) on 16 vCPUs, summing to 63 s.", "BoltzTraP2, band interpolation and Boltzmann transport (12 atoms, 30 bands, 46 irreducible k-points): 8 s on 4 vCPUs (AMD EPYC).", "BoltzTraP2, band interpolation and search for valleys (12 atoms, 30 bands, 46 irreducible k-points): 3 s on 4 vCPUs (AMD EPYC).", "Together these used 18 vCPU-minutes."]}}